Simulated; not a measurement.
{"formula": "RbMgInAs2", "space_group": "C2/m", "property": "spin–orbit splittings at the band edges", "method": {"name": "r²SCAN with spin–orbit coupling", "program": "dft", "known_error": "In our tests on 11 semiconductors with no atom heavier than tellurium, r²SCAN's split-off energies were typically 5% under the measured ones (in Carrier and Wei, arXiv:cond-mat/0403409), while its gaps are usually too narrow, and its spin splittings have had only one test against measurement (Sakano et al., arXiv:1205.3005)."}, "notes": ["The bands, and so the gap, were made self-consistent with spin–orbit coupling, with no atom moved.", "The crystal has an inversion, which with time reversal keeps every level twofold, so no band's spins are split."], "caution": "The crystal's structure or ground state is in some doubt; see the notes after the results.", "values": {"r²SCAN_gap_without_the_coupling_eV": 1.03, "r²SCAN_gap_with_the_coupling_eV": 0.96, "valence_top_at": "Γ", "conduction_bottom_at": "Γ", "valence_spin_splitting_meV": 0, "valence_spin_splitting_coefficient_α_eV_Å": 0, "conduction_spin_splitting_meV": 0, "conduction_spin_splitting_coefficient_α_eV_Å": 0}, "structure": {"cell": {"a": 13.965, "b": 4.396, "c": 10.025, "beta": 98.25}, "sites": [["Rb", "4i", 0.1508, 0, 0.1585], ["Mg", "4i", 0.1815, 0, 0.5687], ["In", "4i", 0.4478, 0, 0.3155], ["As", "4i", 0.1249, 0, 0.8111], ["As", "4i", 0.3709, 0, 0.5645]], "relaxed_in": "r²SCAN+rVV10", "starting_structure": "a calculated one from the Alexandria database"}, "ground_state": {"method": "r²SCAN+rVV10", "program": "dft", "energy_above_hull_meV_per_atom": 12, "magnetic_order": "none"}, "notes_on_the_results": {"notes": ["Without the coupling, neither edge is a threefold level that lies clear of the other bands, so no split-off energy is given.", "The remaining notes are on the crystal's structure and ground state.", "At its size, the gap in r²SCAN+rVV10 is typically 20 to 40% too narrow, by our tests, and can be under half the real one."]}, "run_times": {"this_property": ["r²SCAN single point, 2 runs (10 atoms): 18 s (36 k-points) and 31 s (144 k-points) on 4 vCPUs (Intel Xeon).", "r²SCAN single point with band energies (10 atoms, 36 k-points, bands at 77 k-points): 7 s on 16 vCPUs (Intel Xeon).", "r²SCAN single point with band energies (10 atoms, 36 k-points, bands at 19 k-points): 18 s on 4 vCPUs (Intel Xeon).", "r²SCAN+SOC single point with band energies (10 atoms, 36 k-points, with a search for the band edges over many further k-points): 18 s on 16 vCPUs (Intel Xeon).", "Together these used 11 vCPU-minutes."]}}